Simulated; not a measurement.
{"formula": "VAu5", "space_group": "Cmmm", "property": "plasma frequency and Fermi velocity", "method": {"name": "r²SCAN", "program": "The DFT code and BoltzTraP2 26.3.1", "known_error": "In our tests on 28 metals, its plasma frequencies missed the measured ones by 13% in the median and were mostly too high, most of all in the magnets Fe and FeSn, at 1.7 and 2.6 times the measured."}, "notes": ["BoltzTraP2 interpolated the bands from 5826 irreducible k-points. The sums over the Fermi surface are at 300 K, without spin–orbit coupling, averaged over magnetic domains. The plasma frequency is Drude's, unscreened. All electrons are taken to have one mean free path λ, which isn't calculated. Correlations that make electrons heavier are left out.", "These are the figures of the magnetic order that is given, and can change much with that order.", "The remaining notes are on the crystal's structure and ground state.", "r²SCAN can give a metal moments that are too large, or that the real one lacks, and can choose the wrong order."], "structure": {"cell": {"a": 4.17, "b": 12.298, "c": 4.03}, "sites": [["V", "2a", 0, 0, 0], ["Au", "2c", 0.5, 0, 0.5], ["Au", "4i", 0, 0.337, 0], ["Au", "4j", 0, 0.1628, 0.5]], "relaxed_in": "r²SCAN", "starting_structure": "a calculated one from the Alexandria database"}, "values": {"plasma_frequency_eV": 2.35, "rms_fermi_velocity_1e5_m_per_s": 3.15, "resistivity_times_mean_free_path_1e-16_ohm_m2": 32.2, "lowest_plasma_frequency_eV": 2.09, "highest_plasma_frequency_eV": 2.66, "resistivity_times_mean_free_path_along_best_axis_1e-16_ohm_m2": 27.2, "resistivity_times_mean_free_path_along_worst_axis_1e-16_ohm_m2": 35.7}, "ground_state": {"method": "r²SCAN", "program": "dft", "energy_above_hull_meV_per_atom": 39, "magnetic_order": "antiferromagnetic"}, "notes_on_the_results": {"notes": ["The plasma frequency is 2.66 eV along a, 2.27 along b and 2.09 along c, with a root mean square of 2.35. On their own k-mesh, these sums have 0.37 states per eV and atom at the Fermi level.", "The resistivity times λ is 27.2 × 10⁻¹⁶ Ω m² along a, 35.3 along c and 35.7 along b, with a harmonic mean of 32.2."]}, "run_times": {"this_property": ["r²SCAN single point with band energies, 27 runs (12 atoms, 420 k-points, spin-polarised): from 55 s (bands at 109 k-points) to 92 s (bands at 416 k-points) on 16 vCPUs (AMD EPYC), summing to 34 min.", "BoltzTraP2, band interpolation and Boltzmann transport, 4 runs (12 atoms, 14 bands): from 6 s (109 irreducible k-points) to 33 s (2,076 irreducible k-points) on 4 vCPUs (AMD EPYC), summing to 56 s.", "BoltzTraP2, band interpolation and Boltzmann transport (12 atoms, 14 bands, 5,826 irreducible k-points): 92 s on 32 vCPUs (Intel Xeon).", "Together these used 9.8 vCPU-hours."]}}